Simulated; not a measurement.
{"film": "amorphous In–Ga–Zn oxide (In:Ga:Zn = 2:1:1)", "defect": "one H in an oxygen vacancy", "method": "Plane-wave PAW DFT in VASP 6.6.1, with the potentials In_d, Ga_d_GW, Zn, O and H, at 450 eV, in a periodic amorphous cell of about 72 metal atoms, made self-consistent at the one k-point (¼, ¼, ¼). Each run begins with a rough one in PBEsol, which in a charged cell gives a BRMIX warning, as it starts from neutral atoms. Every run is a single point at a structure that r²SCAN relaxed in our DFT code, in a cell that a learned potential had quenched. A defect's structure is a minimum from a search about one site. It needn't be the lowest there, nor its charge the stable one. The cell has one defect for about 100 O, and a uniform background cancels any charge. Its O are matched to the perfect film's by the least movement, which also names any vacant site, and a distance from the defect is from the nearest of that site and its H. r²SCAN and LAK are meta-GGAs, and HSE06 is a screened hybrid. A quadrupole coupling, as NMR sees it, is C_Q = eQV_zz/h, where V_zz is the largest principal value in size of the electric field gradient at the nucleus, with the atoms at rest and no spin. η is that tensor's asymmetry, from 0 to 1, and near 1 the sign of C_Q means little. Q is 2.85783 for ²H, −25.58 for ¹⁷O, 772 for ¹¹⁵In, 107 for ⁷¹Ga and 122 for ⁶⁷Zn, in mb (Pyykkö, Mol. Phys. 116, 1328, 2018), the last good to 8%. The cores are frozen, so their polarisation is left out. The atoms described are any H, any hydroxyl's O, the nearest metal to any H on metal and, where electrons are trapped, the nearby metal or pair of metals whose spheres gain most s electrons in r²SCAN. Beside an H, those must also match the metals that hold the electrons in our DFT code. If that leaves no O or no metal, the most changed one is added, which is that within 4 Å whose 1s level the defect moves most, up or down. In, Ga and Zn count as bonded to O within 2.65, 2.35 and 2.5 Å, and to H within 2.45, 2.2 and 2.25, and H to O within 1.3.", "film's_making": "The film is modelled by 8 cubic, periodic and stoichiometric cells of 171 atoms, with no surface and no hydrogen of their own. A learned potential cooled each from a melt, at 10 K/ps from 1,900 to 700 K, at no pressure. r²SCAN relaxed the cells to zero pressure, though a cube keeps a shear stress of about 1 GPa, and aged them: it put a vacancy (neutral, and +2) or a proton at each O, or a hydride beside each metal atom, relaxed, undid that and relaxed again, and kept any form that was over 0.04 eV lower with no O–O or metal–metal bond. A wider search can still find lower ones. A sputtered or ALD film isn't made so, and its structure may differ.", "known_errors": "Against PySCF's r²SCAN with all electrons in 11 small molecules, the gradients at In, Ga and Zn were on average 10 to 12% too small with the usual potentials, and 2 to 4% with semicore ones, which free the next s and p shells. With either they were about 4% too small at O, and 3% too large at H. In four cells of amorphous InGaZnO₄, semicore potentials raised In's by 10%, Ga's by 9% and Zn's by 4%. No value here is corrected for that. In five defects' cells with the usual potentials, a cutoff of 600 eV or four k-points moved an element's in r²SCAN by under 1% on average. No larger cell was tried, and no second code has repeated a film.", "lab_check": "Against seven measured couplings of Zn, Ga and O in crystalline oxides and hydroxides, r²SCAN's median miss was 20%, which misses our bar of 15%, LAK's 20% and HSE06's 18%. r²SCAN's were 20 to 26% too small at three Ga, 43% at the one Zn, and up to 17% too large at three O. With semicore potentials, which we tried afterwards, its median miss was 18%. We found none at In or H, or in a film.", "series": "Quadrupole couplings: single H atoms in oxygen vacancies in amorphous In–Ga–Zn oxide (In:Ga:Zn = 2:1:1)", "cell": {"name": "cell 6, site 131", "atoms_with_no_defect": "In36 Ga18 Zn18 O99", "side_Å": 13.0, "film's_density_g/cm³": 6.1}, "charge": "+1", "hydrogen_is": "H on metal", "metals_about_the_vacant_site_in_the_perfect_film": "In3", "atoms_within_4_Å_of_the_defect_or_described_below,_by_their_numbers_in_this_cell,_xyz_in_Å": "the vacant site: 0.08 -0.16 0.55; H 170: 0.00 0.00 0.00; In 25: -1.53 -0.97 -0.02; In 18: 0.20 1.93 0.15; In 31: 0.34 -0.52 2.81; O 150: -1.54 -0.93 2.09; O 142: 1.21 1.36 1.98; O 117: 0.00 -2.61 0.08; O 158: -1.69 1.91 -0.91; O 141: 1.61 1.59 -1.51; O 145: 2.25 -1.22 2.32; O 157: -1.50 -1.80 -1.99; Ga 53: 0.39 -2.40 -1.90; In 16: 2.01 -2.58 0.80; O 121: 2.15 -1.89 -1.27; O 124: -1.08 2.76 1.74; In 11: 3.14 0.08 -1.55; O 128: -0.64 0.77 -3.47; O 119: -3.60 -1.01 -0.02; Ga 42: -1.77 1.99 -2.77; In 0: 3.28 1.20 2.22", "nuclei": [{"nucleus": "²H of atom 170", "is": "an H on metal", "neighbours_(and_how_many_O_each_metal_has)": "In at 1.81 Å (4 O), In at 1.94 Å (5 O); nearest O at 2.61 and 2.69 Å", "C_Q_MHz": {"r²SCAN": 0.059, "LAK": 0.061, "HSE06": 0.06}, "η": {"r²SCAN": 0.29, "LAK": 0.29, "HSE06": 0.3}}, {"nucleus": "¹⁷O of atom 117", "is": "the most changed O within 4 Å", "neighbours_(and_how_many_O_each_metal_has)": "Ga at 2.03 Å (5 O), In at 2.11 Å (5 O), In at 2.14 Å (5 O), In at 2.24 Å (4 O)", "from_the_defect_Å": 2.49, "in_the_perfect_film": "Ga at 1.97 Å (5 O), In at 2.10 Å (5 O), In at 2.21 Å (6 O), In at 2.22 Å (5 O)", "moved_from_there_Å": 0.27, "in_the_perfect_film_in_r²SCAN": {"C_Q_MHz": 3.53, "η": 0.47}, "C_Q_MHz": {"r²SCAN": 1.71, "LAK": 1.59, "HSE06": 1.83}, "η": {"r²SCAN": 0.9, "LAK": 0.92, "HSE06": 0.83}}, {"nucleus": "¹¹⁵In of atom 25", "is": "the nearest metal to an H on metal", "neighbours": "O at 2.06, 2.11, 2.14 and 2.24 Å; H at 1.81 Å; nearest metal Ga at 3.05 Å", "from_the_defect_Å": 1.81, "in_the_perfect_film": "O at 2.02, 2.06, 2.12, 2.17 and 2.22 Å; nearest metal Ga at 3.00 Å", "moved_from_there_Å": 0.23, "in_the_perfect_film_in_r²SCAN": {"C_Q_MHz": 314, "η": 0.84}, "C_Q_MHz": {"r²SCAN": 366, "LAK": 363, "HSE06": 383}, "η": {"r²SCAN": 0.5, "LAK": 0.5, "HSE06": 0.49}}], "other_atoms_within_4_Å": {"columns": "the atom (and its neighbours), its distance from the defect in Å, C_Q in MHz in the perfect film in r²SCAN, the same here in r²SCAN, LAK and HSE06, and η here in r²SCAN", "rows": ["In 18 (5 O and 1 H, was 6 O) 1.94 -261 -68 -68 -68 0.52", "In 31 (5 O, was 6 O) 2.31 -274 222 221 235 0.64", "O 150 (In3, was In4) 2.36 -2.55 5.70 5.18 6.04 0.24", "O 142 (In4) 2.38 -2.38 -1.48 -1.45 -1.53 0.67", "O 158 (InGa2) 2.70 3.90 3.22 2.94 3.46 0.45", "O 141 (In4) 2.72 -3.11 -3.36 -3.15 -3.59 0.97", "O 145 (In4, was In3) 3.00 3.60 3.77 3.53 3.99 0.51", "O 157 (In3Ga) 3.07 1.34 1.61 1.54 1.64 0.75", "Ga 53 (5 O) 3.08 17.0 15.4 15.4 15.7 0.09", "In 16 (5 O) 3.11 74 -115 -114 -123 0.71", "O 121 (In3Ga) 3.13 -2.36 -2.30 -2.23 -2.35 0.81", "O 124 (In3) 3.36 3.42 3.58 3.24 3.86 0.42", "In 11 (5 O, was 6 O) 3.51 -128 151 150 156 0.94", "O 128 (In2Ga) 3.61 5.54 5.56 5.12 5.85 0.35", "O 119 (In2Zn2) 3.74 1.18 1.41 1.26 1.55 0.60", "Ga 42 (4 O) 3.85 11.7 11.8 11.8 12.3 0.30", "In 0 (5 O, was 4 O) 3.86 109 139 138 145 0.56"]}, "run_times": ["r²SCAN ground state, with core levels and field gradients, in VASP, 2 runs (171 atoms): 719 to 894 s each on 16 vCPUs (AMD EPYC).", "LAK ground state, with core levels and field gradients, in VASP (171 atoms): 1,017 s on 16 vCPUs (AMD EPYC).", "HSE06 ground state, with core levels and field gradients, in VASP (171 atoms): 3,425 s on 16 vCPUs (AMD EPYC)."]}